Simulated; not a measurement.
{"formula": "Cu2Pd3O8", "space_group": "C2/m", "property": "electric field gradients and quadrupole couplings", "method": {"name": "r²SCAN+U (U = 3 eV on Cu)", "program": "dft", "known_error": "In our tests on 74 crystals, none a known magnet or with a U, 83 quadrupole couplings lay typically 10% from the measured ones, but small ones can be far off, and in four salts with nearly degenerate d orbitals Fe's Mössbauer splittings were mostly 1.6 to 3 times too large."}, "notes": ["The gradients are for atoms at rest. Vzz is the tensor's principal value of largest size. A coupling is the size of eQVzz/h, for the isotope's tabulated quadrupole moment Q (Stone, IAEA, INDC(NDS)-0833, 2021). A site's number counts its element's sites in the structure's order.", "The gradients are those of the magnetic state, whose order, uneven filling of the orbitals or slight distortion can give a site a gradient or an asymmetry that the structure's symmetry forbids. Where it makes a site's atoms differ, the largest is given. An NQR line leaves out the hyperfine field of that order, which would split it.", "The remaining notes are on the crystal's structure and ground state.", "In our tests on ten oxides and oxychlorides of divalent Cu, the gap in r²SCAN with a U missed measured ones by 0.4 eV on average, and was from 1.0 too narrow to 0.4 too wide.", "r²SCAN+U can choose the wrong magnetic order, or give one to a crystal that really has none.", "Where Cu is beyond divalent, the gap and the moments can be false: r²SCAN with a U gave both to LaCuO₃, whose films are paramagnetic metals (Wang et al., arXiv:2504.07369, 2025)."], "caution": "Some of these results are doubtful; see the notes after them.", "values": {"sites": {"Cu": {"Vzz_1e21_V_per_m2": -22.5, "asymmetry": 0.06, "Vzz_axis": "towards a neighbouring O", "isotope": "63Cu", "quadrupole_coupling_size_MHz": 120, "highest_NQR_line_MHz": 59.9}, "Pd1": {"Vzz_1e21_V_per_m2": null}, "Pd2": {"Vzz_1e21_V_per_m2": null}, "O1": {"Vzz_1e21_V_per_m2": -4.61, "asymmetry": 0.68, "isotope": "17O", "quadrupole_coupling_size_MHz": 2.86, "highest_NQR_line_MHz": 0.796}, "O2": {"Vzz_1e21_V_per_m2": -17.5, "asymmetry": 0.12, "isotope": "17O", "quadrupole_coupling_size_MHz": 10.9, "highest_NQR_line_MHz": 3.25}, "O3": {"Vzz_1e21_V_per_m2": -7.18, "asymmetry": 0.29, "isotope": "17O", "quadrupole_coupling_size_MHz": 4.44, "highest_NQR_line_MHz": 1.31}}}, "structure": {"cell": {"a": 9.622, "b": 5.858, "c": 5.206, "beta": 101.08}, "sites": [["Cu", "4i", 0.2867, 0, 0.9365], ["Pd", "2a", 0, 0, 0], ["Pd", "4h", 0, 0.253, 0.5], ["O", "4i", 0.1078, 0, 0.365], ["O", "4i", 0.3921, 0, 0.6221], ["O", "8j", 0.1249, 0.2297, 0.8606]], "relaxed_in": "r²SCAN+U (U = 3 eV on Cu)", "starting_structure": "a calculated one from the Alexandria database"}, "ground_state": {"method": "r²SCAN+U", "program": "dft", "energy_above_hull_meV_per_atom": 34, "magnetic_order": "antiferromagnetic"}, "notes_on_the_results": {"notes": ["In 10²¹ V/m², Vzz comes out as −6.52 (asymmetry 0.18) at Pd1 and +5.49 (asymmetry 0.27) at Pd2. That isn't given as a value, since it's what is left of large parts that cancel, on which our codes have disagreed.", "By Löwdin's projections, Cu's d orbitals hold 9.25 electrons, and dxy + dx²−y² − (dxz + dyz)/2 − dz² is −0.64, with z along the axis of Vzz. These counts move charge from anions to cations, so they compare only between sites with like neighbours, and to about 0.03 electron. A positive imbalance makes Vzz more positive, but uneven p orbitals, which aren't counted, often outweigh it.", "The remaining notes are on the crystal's structure and ground state.", "The electrons with a U may settle in several states, and this is the lowest that a search found in this cell."]}, "run_times": {"this_property": ["r²SCAN+U single point with electric field gradients (13 atoms, 288 k-points, spin-polarised): 36 s on 16 vCPUs (AMD EPYC).", "r²SCAN+U single point (13 atoms, 288 k-points, spin-polarised): 44 s on 16 vCPUs (AMD EPYC).", "Together these used 21 vCPU-minutes."]}}